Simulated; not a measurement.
{"formula": "USn4Se7", "space_group": "Cm", "property": "electric field gradients and quadrupole couplings", "method": {"name": "r²SCAN+rVV10", "program": "dft", "known_error": "In our tests on 74 crystals, none a known magnet or with a U, 83 quadrupole couplings lay typically 10% from the measured ones, but small ones can be far off, and in four salts with nearly degenerate d orbitals Fe's Mössbauer splittings were mostly 1.6 to 3 times too large."}, "notes": ["The gradients are for atoms at rest. Vzz is the tensor's principal value of largest size. A site's number counts its element's sites in the structure's order.", "Spin–orbit coupling is left out, which can move the gradients at and beside U and Sn. In our tests it moved some heavy elements' by next to nothing, and Bi's in Bi₂Se₃ by over half.", "The gradients are those of the magnetic state, whose order, uneven filling of the orbitals or slight distortion can give a site a gradient or an asymmetry that the structure's symmetry forbids. Where it makes a site's atoms differ, the largest is given.", "The remaining notes are on the crystal's structure and ground state.", "A partly filled 5f shell has several states in r²SCAN, and a calculation can end in one that is up to 0.1 eV per atom above the lowest, with another gap and another ranking of the magnetic orders.", "The ground state's moments on uranium are the spins alone, without the orbital moments that spin–orbit coupling brings. The real moments on uranium, and their order, may be quite different, or they may vanish.", "r²SCAN puts the filled 5f levels of uranium too high and the empty ones too low, which can close a gap, and then makes its magnetic order unreliable.", "r²SCAN+rVV10 can give a metal moments that are too large, or that the real one lacks, and can choose the wrong order."], "caution": "Some of these results are doubtful; see the notes after them.", "values": {"sites": {"U": {"Vzz_1e21_V_per_m2": null}, "Sn1": {"Vzz_1e21_V_per_m2": -3.74, "asymmetry": 0.56}, "Sn2": {"Vzz_1e21_V_per_m2": -3.96, "asymmetry": 0.28}, "Sn3": {"Vzz_1e21_V_per_m2": -9.89, "asymmetry": 0.35}, "Sn4": {"Vzz_1e21_V_per_m2": -10.6, "asymmetry": 0.25}, "Se1": {"Vzz_1e21_V_per_m2": 12.0, "asymmetry": 0.16, "Vzz_axis": "towards a neighbouring Sn"}, "Se2": {"Vzz_1e21_V_per_m2": 7.13, "asymmetry": 0.44, "Vzz_axis": "at 30° to its shortest bond (to Sn)"}, "Se3": {"Vzz_1e21_V_per_m2": 15.3, "asymmetry": 0.02, "Vzz_axis": "towards a neighbouring Sn"}, "Se4": {"Vzz_1e21_V_per_m2": -9.64, "asymmetry": 0.9, "Vzz_axis": "at 79° to its shortest bond (to Sn)"}, "Se5": {"Vzz_1e21_V_per_m2": 3.87, "asymmetry": 0.17, "Vzz_axis": "at 66° to its shortest bond (to U)"}, "Se6": {"Vzz_1e21_V_per_m2": -12.3, "asymmetry": 0.62, "Vzz_axis": "at 78° to its shortest bond (to Sn)"}, "Se7": {"Vzz_1e21_V_per_m2": -14.6, "asymmetry": 0.0, "Vzz_axis": "towards a neighbouring U"}}}, "structure": {"cell": {"a": 13.47, "b": 4.075, "c": 12.867, "beta": 103.58}, "sites": [["U", "2a", 0, 0, 0], ["Sn", "2a", 0.0961, 0, 0.425], ["Sn", "2a", 0.2557, 0, 0.851], ["Sn", "2a", 0.4277, 0, 0.5847], ["Sn", "2a", 0.767, 0, 0.2462], ["Se", "2a", 0.0755, 0, 0.6244], ["Se", "2a", 0.1197, 0, 0.2161], ["Se", "2a", 0.3792, 0, 0.0573], ["Se", "2a", 0.4514, 0, 0.3731], ["Se", "2a", 0.6268, 0, 0.9638], ["Se", "2a", 0.7408, 0, 0.4567], ["Se", "2a", 0.8763, 0, 0.7937]], "relaxed_in": "r²SCAN+rVV10", "starting_structure": "a calculated one from the Alexandria database"}, "ground_state": {"method": "r²SCAN+rVV10", "program": "dft", "energy_above_hull_meV_per_atom": 48, "magnetic_order": "ferromagnetic", "kind_of_order_is_decided_in_this_method": false}, "notes_on_the_results": {"notes": ["In 10²¹ V/m², Vzz comes out as +21.7 (asymmetry 0.37) at U. That isn't given as a value, since the f shell may be partly filled, and this calculation can't be relied on for which of its orbitals are filled.", "By Löwdin's projections, Se3's p orbital along the axis of Vzz holds 1.38 electrons, and the two across it 1.52 each on average; Se6's p orbital along the axis of Vzz holds 1.58 electrons, and the two across it 1.45 each on average; Se7's p orbital along the axis of Vzz holds 1.57 electrons, and the two across it 1.44 each on average. These counts move charge from anions to cations, so they compare only between sites with like neighbours, and to about 0.03 electron. In our tests an imbalance of under 0.2 electron followed the gradient poorly.", "At Sn1, Sn2, Sn3 and Sn4, a coarser mesh of k-points may change the gradient by up to a quarter, or by 0.04 × 10²¹ V/m² where it is small.", "Where the asymmetry is near 1, Vzz's sign and axis say little.", "The remaining notes are on the crystal's structure and ground state.", "The magnetic order is undecided, since the lowest states are too close to rank with confidence."]}, "run_times": {"this_property": ["r²SCAN+rVV10 single point with electric field gradients, 2 runs (12 atoms, spin-polarised): 5.3 min (240 k-points) and 6.6 min (576 k-points) on 16 vCPUs (Intel Xeon).", "r²SCAN+rVV10 single point (12 atoms, 320 k-points, spin-polarised): 2.5 min on 16 vCPUs (AMD EPYC).", "Together these used 3.9 vCPU-hours."]}}